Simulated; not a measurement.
{"material": "Hf0.5Zr0.5O2 with Al on 6.25% of the cation sites and compensating vacancies on 1.56% of the O sites, as a (111) film at -3% biaxial strain", "wanted": "its permittivity, stiffness and piezoelectric constants", "series": ["Hf0.5Zr0.5O2 with 2 Al on cation sites and 1 anion vacancy, in a cell of 32 formula units, as a (111) film: the strain changes", "Fluorite oxides with 2 Al on cation sites and 1 anion vacancy, in a cell of 32 formula units, as a (111) film at -3% strain: the host changes", "Hf0.5Zr0.5O2 with 2 X on cation sites and 1 anion vacancy, in a cell of 32 formula units, as a (111) film at -3% strain: the element X changes"], "method": "Plane-wave PAW DFT in our DFT code, at 0 K, in a neutral periodic cell of 32 formula units, Hf15Zr15Al2O63, with a smooth cutoff centred at 570 eV (510 in HSE06). Structures were searched with the learned potential PET-MAD, and relaxed on the forces of r²SCAN+rVV10. The cations are in one fixed quasi-random arrangement. Vacancies and guest anions are on the lowest sites that a search of each stress-free phase found. The search for the tetragonal phase leans against forms in which Hf and Zr lose their eighth bond, so such a form can lie lower. The film is a bulk cell with no surfaces, whose plane is held at this strain from the same composition's stress-free polar phase (positive is tensile). It can stretch and shear out of that plane. The other phases are clamped to that plane, each in the lowest of the orientations that fit it best. One that wasn't found may last in an orientation that fits less well. Values in r²SCAN, PBEsol and LDA are each relaxed again in that functional, on its own lattice. Gaps are between the last filled and the first empty level on four k-points that include Γ, after a search for lower electronic states, and HSE06's are on the r²SCAN+rVV10 structures. Optical permittivities and Born charges are by perturbation theory, on k-points that our DFT code refines. The ions' harmonic response, the stiffness and the Berry phases are by finite differences on the k-point (¼, ¼, ¼).", "definitions": "Permittivities are relative and at fixed strain, stiffnesses are at fixed field, and piezoelectric constants are the proper ones. All are those of one domain, with no part from moving walls, hopping defects or a change of phase. Axes 1, 2 and 3 are x, y and z, which lie along or near each cell's a, b and c. In the polar phase a is the long axis, and c points along the polarisation as counted from the fluorite structure. The tetragonal phase has a cell like the fluorite's, and its fourfold axis is that of its largest shift, which is usually a. d33f is along the normal of the film, with the plane across it clamped. A mean is a third of the trace. Stiffnesses are the slopes of the stress in the strained state, and C13 is that of σ3. The effective polar frequency is that at which one vibration with all the Born charges' strength would give the ions' part of the permittivity. The shifts are means along axis 3, for a field or a strain along it, and linearity is tested only there. Coordinations are Hoppe's effective ones.", "known_errors": ["Mean errors of r²SCAN+rVV10 against measurements at room temperature, with marks that were set beforehand: monoclinic and polar fluorites' static permittivity, 17% on 4 values (mark 25%); bulk yttria-stabilised zirconia's static permittivity, 21% on 4 values (mark 20%) and 44% on 1 change with doping, which misses; doped tetragonal and cubic films' static permittivity, 41% on 6 values (mark 25%), which misses; yttria-stabilised zirconia's optical permittivity, 9% on 1 value (mark 10%).", "For HfO2 and its alloys alone, the sizes were off by these amounts: static permittivity −31 to +145% (8 values).", "For ZrO2 and its alloys alone, the sizes were off by these amounts: static permittivity −11 to +27% (6 values); optical permittivity +9% (1 value).", "Laboratories differ by up to about half on these permittivities. Stiffnesses, piezoelectric constants, strained films and uncompensated vacancies weren't checked against measurements.", "Against denser k-meshes, in one or two doped cells, the semilocal permittivities, stiffnesses and e33 moved by 0.2% at most, and the shears' e by under 2%, but the one k-point splits tetragonal HfO2's two equal principal values by up to 6%.", "In 16 polar cells VASP, along our DFT code's patterns of shifts, differed on average by 2.9% in the ions' part of ε33, 3.7% in e33 and 0.6% in C33.", "In 3 doped hafnias, the standard deviation between two or three quasi-random arrangements was 0 to 2% in the monoclinic phase's mean static permittivity, 1 to 5% in the polar one's, 18 to 39% in the tetragonal one's and 7 to 43% in e33.", "In 5 doped zirconias, the standard deviation between two or three quasi-random arrangements was 0 to 1% in the monoclinic phase's mean static permittivity, 1 to 10% in the polar one's, 2 to 7% in the tetragonal one's and 3 to 32% in e33."], "doubts": ["Some of these results are doubtful; see the notes after them."], "phases": {"polar orthorhombic (Pca2₁)": {"not_found": "It relaxed to a structure nearer to the tetragonal phase. It ended 0.32 Å rms from the pure tetragonal phase, with 0 atoms over 0.7 Å from its sites, and 19% of the way to the polar phase."}, "tetragonal (P4₂/nmc)": {"orientation": "It has its fourfold axis at about 55° to the film's normal.", "mean_static_permittivity": {"r²SCAN+rVV10": 25.5, "r²SCAN": 25.2, "PBEsol": 25.7, "LDA": 53.1}, "static_permittivity_normal_to_the_film": {"r²SCAN+rVV10": 23.1, "r²SCAN": 22.3, "PBEsol": 22.7, "LDA": 76.7}, "static_permittivity's_principal_values": {"r²SCAN+rVV10": [17.2, 27.6, 31.6], "r²SCAN": [17.2, 26.5, 32.0], "PBEsol": [17.7, 27.4, 32.1], "LDA": [19.4, 36.9, 103.0]}, "mean_optical_permittivity": {"r²SCAN+rVV10": 4.72, "r²SCAN": 4.67, "PBEsol": 5.09, "LDA": 5.21}, "gap_eV": {"r²SCAN+rVV10": 4.52, "r²SCAN": 4.51, "PBEsol": 3.99, "LDA": 4.05, "HSE06": 5.67}, "lattice_constants_A": {"r²SCAN+rVV10": [5.253, 5.054, 5.068], "r²SCAN": [5.295, 5.073, 5.087], "PBEsol": [5.26, 5.062, 5.077], "LDA": [5.13, 4.989, 5.002]}, "share_of_Hf_and_Zr_with_eight_bonds_of_those_that_vacancies_allow": {"r²SCAN+rVV10": 0.15, "r²SCAN": 0.04, "PBEsol": 0.08, "LDA": 0.76}, "what_explains_them_in_r²SCAN+rVV10": {"angles_deg": [86.1, 86.3, 86.1], "volume_per_cation_site_A3": 33.42, "density_g_per_cm3": 7.931, "by_element": {"Al": {"coordination": 4.2, "bond_A": 1.846, "bader_charge_e": 2.59, "mean_born_charge_e": 3.31, "shift_against_O_pm_per_MV_per_cm": 1.04}, "Hf": {"coordination": 6.2, "bond_A": 2.115, "bader_charge_e": 2.72, "mean_born_charge_e": 5.12, "shift_against_O_pm_per_MV_per_cm": 1.11}, "Zr": {"coordination": 6.4, "bond_A": 2.133, "bader_charge_e": 2.68, "mean_born_charge_e": 5.21, "shift_against_O_pm_per_MV_per_cm": 0.95}, "O": {"coordination": 3.1, "bond_A": 2.104, "bader_charge_e": -1.37, "mean_born_charge_e": -2.56}}, "mean_stress_in_the_plane_GPa": -0.2, "anions'_mean_tetragonal_shift_along_a_b_c_A": [0.33, 0.0, 0.04], "vacancies'_and_guest_anions'_sites": [{"what": "anion vacancy", "bonded_sites": ["Al", "Hf", "Hf"], "nearest_dopant_A": 2.3}], "effective_polar_frequency_per_cm": 279, "ions'_part_of_the_permittivity_33": {"linear": 24.5, "between fields of ±1 MV/cm": 24.6}}}, "monoclinic (P2₁/c)": {"not_found": "It relaxed to a structure nearer to the tetragonal phase. It ended 0.37 Å rms from the pure tetragonal phase, with 3 atoms over 0.7 Å from its sites, and 44% of the way to the monoclinic phase."}}, "changes": {"from": "Hf0.5Zr0.5O2 with Al on 6.25% of the cation sites and compensating vacancies on 1.56% of the O sites, as a (111) film at 0% biaxial strain", "the tetragonal phase's static permittivity normal to the film, with its fourfold axis at about 55° to the film's normal": {"r²SCAN+rVV10": -11.8, "r²SCAN": -8.5, "PBEsol": -16.3, "LDA": 42.8, "methods_agree_on_the_sign": "no", "note": "In at least one method the other case's tetragonal cell is far from its pure phase."}}, "r²SCAN+rVV10_structure_of_the_tetragonal_phase": {"cell_A": [[10.495, 0.36, 0.323], [0.329, 10.097, 0.323], [0.329, 0.36, 10.123]], "fractional_positions": {"Al": "0.9783 0.0005 0.9967; 0.2609 0.5063 0.2534", "Hf": "0.9931 0.0115 0.5085; 0.0052 0.2331 0.7657; 0.9946 0.4932 0.5092; 0.0001 0.7676 0.2353; 0.2450 0.2594 0.4971; 0.2598 0.7507 0.4988; 0.4946 0.2377 0.2399; 0.4889 0.2376 0.7344; 0.4890 0.4892 0.9816; 0.4924 0.4841 0.4788; 0.4944 0.7299 0.2340; 0.7496 0.0213 0.7694; 0.7450 0.2648 0.0107; 0.7536 0.2709 0.5151; 0.7546 0.7664 0.0200", "Zr": "0.9924 0.2401 0.2383; 0.9843 0.4925 0.9942; 0.0007 0.7618 0.7584; 0.2544 0.0018 0.2562; 0.2539 0.9997 0.7603; 0.2535 0.2601 0.0145; 0.2462 0.4977 0.7487; 0.2507 0.7515 0.0077; 0.4929 0.9878 0.9892; 0.4950 0.9848 0.4901; 0.4911 0.7362 0.7323; 0.7546 0.0151 0.2691; 0.7664 0.5194 0.2697; 0.7531 0.5215 0.7643; 0.7666 0.7702 0.5216", "O": "0.1546 0.1307 0.1374; 0.0989 0.1305 0.3817; 0.1494 0.1150 0.6284; 0.0880 0.0875 0.8823; 0.0901 0.3713 0.1141; 0.1593 0.4194 0.3781; 0.0898 0.3538 0.6186; 0.1481 0.3491 0.8620; 0.1590 0.6341 0.1674; 0.1537 0.6028 0.5891; 0.0929 0.6031 0.8642; 0.0846 0.8787 0.0855; 0.1560 0.8417 0.3444; 0.0970 0.8593 0.5972; 0.1649 0.8358 0.8390; 0.4015 0.1258 0.1228; 0.3431 0.1149 0.3778; 0.4007 0.1157 0.6241; 0.3415 0.1203 0.8784; 0.3348 0.3893 0.1338; 0.4047 0.3534 0.3801; 0.3400 0.3654 0.6232; 0.3964 0.3670 0.8725; 0.4085 0.6322 0.1018; 0.3449 0.6106 0.3582; 0.4004 0.6178 0.6108; 0.3400 0.6158 0.8663; 0.3417 0.8776 0.1194; 0.4051 0.8613 0.3710; 0.3471 0.8691 0.6188; 0.4033 0.8670 0.8720; 0.6553 0.1266 0.1293; 0.5933 0.1219 0.3742; 0.6537 0.1337 0.6297; 0.5908 0.1298 0.8755; 0.5845 0.3692 0.1158; 0.6571 0.3785 0.3722; 0.5887 0.3755 0.6198; 0.6507 0.3825 0.8741; 0.6599 0.6247 0.1296; 0.5995 0.6219 0.3725; 0.6568 0.6345 0.6245; 0.5910 0.6266 0.8712; 0.5915 0.8719 0.1291; 0.6604 0.8770 0.3868; 0.5976 0.8787 0.6326; 0.6569 0.8848 0.8864; 0.9080 0.1148 0.1226; 0.8459 0.1379 0.3823; 0.8997 0.1407 0.6327; 0.8435 0.1358 0.8823; 0.8389 0.3765 0.1313; 0.9095 0.3803 0.3756; 0.8413 0.4001 0.6187; 0.8971 0.3780 0.8734; 0.9096 0.6281 0.1276; 0.8771 0.6380 0.3817; 0.9085 0.6362 0.6353; 0.8430 0.6383 0.8840; 0.8422 0.8710 0.1477; 0.9116 0.8903 0.3833; 0.8506 0.8917 0.6411; 0.9063 0.8865 0.8926"}}, "notes_on_the_results": {"doubts": ["In every method the tetragonal cell has distorted with the cell's own period, and only 4 to 76% of the Hf and Zr that could have eight bonds keep them. That can halve its permittivity.", "The methods disagree widely on the tetragonal phase's mean static permittivity: from 25.2 to 53.1."]}, "run_times": ["one phase's search with PET-MAD, and its r²SCAN+rVV10 relaxations in our DFT code, 3 runs (95 atoms): 912 to 1,065 s each on 4 vCPUs (AMD EPYC).", "one phase's search with PET-MAD, and its r²SCAN+rVV10 relaxations in our DFT code, 3 runs (95 atoms): 923 to 1,369 s each on 8 vCPUs (AMD EPYC).", "one phase's r²SCAN+rVV10 relaxations in our DFT code as a clamped film, with starts and steps from PET-MAD, 3 runs (95 atoms): 151 to 451 s each on 8 vCPUs (AMD EPYC).", "r²SCAN+rVV10 relaxations and responses to fields and strains, for 1 phase, in our DFT code (95 atoms): 759 s on 16 vCPUs (AMD EPYC).", "the phases relaxed again in r²SCAN, in our DFT code, with steps from PET-MAD (95 atoms): 216 s on 8 vCPUs (AMD EPYC).", "r²SCAN relaxations and responses to fields and strains, for 1 phase, in our DFT code (95 atoms): 290 s on 16 vCPUs (AMD EPYC).", "the phases relaxed again in PBEsol, in our DFT code, with steps from PET-MAD (95 atoms): 63 s on 8 vCPUs (AMD EPYC).", "PBEsol relaxations and responses to fields and strains, for 1 phase, in our DFT code (95 atoms): 469 s on 16 vCPUs (Intel Xeon).", "the phases relaxed again in LDA, in our DFT code, with steps from PET-MAD (95 atoms): 109 s on 8 vCPUs (AMD EPYC).", "LDA relaxations and responses to fields and strains, for 1 phase, in our DFT code (95 atoms): 220 s on 16 vCPUs (AMD EPYC).", "HSE06 single points in our DFT code, with a search for lower electronic states (95 atoms): 12 s on one H200."]}